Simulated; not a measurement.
{"formula": "TcBr3", "space_group": "Pmmn", "property": "lattice thermal conductivity", "of": {"temperature_K": 300}, "method": {"name": "the phonons' Boltzmann equation with three-phonon, four-phonon and isotope scattering but none by spins, and wave-like tunnelling between branches, on forces from r²SCAN+rVV10", "program": "The DFT code, phono3py 4.13 and FourPhonon 1.3, with our own scripts for the force constants", "known_error": "Our test against measurement left out runs that failed such a check."}, "notes": ["An element's sites are numbered in the order in which the structure lists them.", "Tc is taken as one isotope, and the defects that radioactive decay leaves in a real crystal, which lower its conductivity, are left out.", "Wavevectors q are in the reciprocal axes of the conventional cell.", "The remaining notes are on the crystal's structure and ground state.", "A real form can lie above another if it is made at high pressure or temperature. DFT can also misrank two forms, as r²SCAN puts rutile above anatase, and hcp Co above bcc.", "Without a U, the gap in r²SCAN+rVV10 of a compound with moments on an open d shell can be several times too narrow.", "r²SCAN+rVV10 can choose the wrong magnetic order, or give one to a crystal that really has none."], "caution": "Some of these results are doubtful; see the notes after them.", "structure": {"origin_choice": 2, "cell": {"a": 6.026, "b": 11.197, "c": 6.47}, "sites": [["Tc", "4f", 0.023, 0.25, 0.242], ["Br", "2a", 0.25, 0.25, 0.9167], ["Br", "2b", 0.25, 0.75, 0.4559], ["Br", "4e", 0.25, 0.0869, 0.404], ["Br", "4e", 0.25, 0.599, 0.9086]], "relaxed_in": "r²SCAN+rVV10", "starting_structure": "a measured one from the Crystallography Open Database"}, "values": {"conductivity_W_per_m_K": null}, "ground_state": {"method": "r²SCAN+rVV10", "program": "dft", "energy_above_hull_meV_per_atom": 31, "magnetic_order": "antiferromagnetic"}, "notes_on_the_results": {"notes": ["The conductivity isn't settled, since the fitted force constants miss the harmonic forces by 18.1%, where the limit is 15%. That is a failure of the fit, which in a magnet or a metal can come of the electrons changing their state as the atoms move.", "The fitted force constants miss the cubic forces by 28.1%, where the limit is 25%. That is a failure of the fit, which in a magnet or a metal can come of the electrons changing their state as the atoms move. The solution itself came to 3.24 W/(m K), as a mean over directions. That and the figures below may be far off, and count as no values. The force constants were fitted to the forces in 46 randomly displaced supercells, with Born charges found by perturbation theory with PBEsol+U, on the crystal as relaxed in that, with a U of 3.5 eV on Tc.", "By direction, the solution came to 8.36 W/(m K) along a, 0.72 along b and 0.63 along c. Across weak bonds the value is the least sure: in three layered crystals, other random supercells moved it by 11 to 24%, and the ratio of the best direction to the worst by up to 37%.", "The forces are those of the antiferromagnetic state that was calculated, at 0 K. Its spins then have less symmetry than the crystal, so the fit averages the force constants over their domains, and misses the harmonic forces by 18.1%. Heat that the spins carry is left out, and so is their scattering of phonons. That scattering would lower the lattice's part, above all where the spins are disordered. In our test at 300 K, MnF₂, MnO and MnTe, and NiO and Fe₂O₃ with a U, came out at 0.7 to 1.4 times their measured conductivities, but Cr₂O₃ at 3.4 times.", "The heat capacity is 1.45 MJ/(m³ K). In displacements as large as classical thermal motion's, the cubic forces are 20% of the harmonic ones. The strongest bonds set that figure, which says little of a loosely held atom. Over all the modes, most of which carry little heat, the phonons' widths are on average 2.2% of their frequencies. Four-phonon collisions make 11% of the scattering of those that carry the heat.", "Half of the heat is carried by phonons below 39 cm⁻¹, and nine tenths below 112, in a spectrum that reaches 268 and whose widest gap runs from 137 to 161. Half is carried by free paths of over 22 nm, in modes that hold 2.7% of the heat capacity. Half is carried by phonons that are faster than 2.0 km/s, and half by those that live longer than 9.6 ps. These medians follow whichever modes still carry the heat, so more scattering can raise them. Those figures are of the mean over directions. In the worst one, half of the heat is carried by modes that hold 0.70% of the heat capacity, and the carriers' velocities have a median component that way of 0.86 km/s, and their lifetimes a median of 13 ps. In the best, those are 1.9%, 2.5 km/s and 7.4 ps.", "By frequency, in steps of 20 cm⁻¹ from zero, the shares of the heat are 13, 40, 20, 11, 3, 5, 1, 0 and 2%, with 5% above 180. By branch, counted from the lowest at each wavevector, the first 6 carry 14, 13, 14, 10, 6 and 6%, and the other 42 together 37%.", "These are the 8 modes with the largest shares of the heat on this mesh of 495 wavevectors, each with its number of equivalent wavevectors, its frequency, speed and lifetime, and their joint share: branch 3 at q = (1/11, 0, 1/9), ×4, 20 cm⁻¹, 3.6 km/s, 31 ps, 1.8%; branch 3 at q = (1/11, 1/5, 0), ×4, 21 cm⁻¹, 3.4 km/s, 34 ps, 1.8%; branch 2 at q = (1/11, 1/5, 2/9), ×8, 20 cm⁻¹, 3.1 km/s, 24 ps, 1.6%; branch 3 at q = (1/11, 1/5, 1/9), ×8, 22 cm⁻¹, 2.7 km/s, 26 ps, 1.5%; branch 1 at q = (1/11, 1/5, 1/3), ×8, 22 cm⁻¹, 3.0 km/s, 21 ps, 1.2%; branch 1 at q = (1/11, 2/5, 4/9), ×8, 25 cm⁻¹, 2.8 km/s, 24 ps, 1.2%; branch 1 at q = (1/11, 2/5, 1/3), ×8, 23 cm⁻¹, 2.9 km/s, 22 ps, 1.2%; branch 3 at q = (1/11, 0, 0), ×2, 19 cm⁻¹, 3.8 km/s, 34 ps, 1.1%. The modes nearest Γ also stand for the longer waves that the mesh misses, so their shares, and those of the lowest frequencies, depend on the mesh.", "It would be 18% higher without four-phonon scattering, 1% higher with one isotope of each element, and 13% lower by relaxation times, which treat every collision as resisting the flow. Tunnelling between modes gives 4% of it, or 0.12 W/(m K), which is left out of the shares of the heat above. Our own correction for the longest sound waves, which phono3py's mesh samples poorly, gives 5% of the conductivity. In grains of 100 nm, whose walls scatter every phonon, it is 2.52 W/(m K), or 78% as much. That includes 0.12 W/(m K) of tunnelling, which was calculated again with the walls' scattering added to the modes' widths. Of the heat in those grains, tunnelling aside, half is carried below 42 cm⁻¹ and nine tenths below 124, and the lowest three branches carry 34%. With tunnelling, the conductivity within such a grain is 6.52 W/(m K) along a, 0.54 along b and 0.50 along c. Tunnelling isn't calculated again for the mean values without four-phonon scattering and with one isotope of each element, but is held at 0.12 W/(m K).", "By the fitted force constants, the lowest optical mode at Γ is 18 cm⁻¹, moving the atoms mostly along a, with 71% of its kinetic energy on Br (23% on Br4 and 21% on Br3) and 29% on Tc; and the lowest mode of the waves that double the cell, at q = (0, 1/2, 0), is 13 cm⁻¹, moving the atoms mostly along a, with 71% of its kinetic energy on Br (23% on Br4 and 23% on Br3) and 29% on Tc. Under 40 cm⁻¹ the fit can be off by tens of cm⁻¹, and can hide a weak instability. A mode can be low because its atoms are heavy, so these shares needn't show which atom is held most loosely.", "A separate calculation of its harmonic spectrum, by frozen waves, found no imaginary mode at its own wavevectors.", "The remaining notes are on the crystal's structure and ground state.", "Another structure of this formula, one built by analogy with a form of TcCl₃, in space group R-3m, lies 22 meV per atom below the crystal.", "In its magnetic order, a distortion shifts atoms by up to 0.04 Å, which is averaged out in the structure that is given."]}, "run_times": {"this_property": ["Drawing of randomly displaced supercells: 2 s on 4 vCPUs (AMD EPYC).", "r²SCAN+rVV10 single point, 50 runs (spin-polarised): from 4.0 min (96 atoms, 2×2×2 k-mesh) to 26 min (160 atoms, 12 k-points) on 16 vCPUs (AMD EPYC), summing to 9.4 h.", "PBEsol+U single point, 2 runs (32 atoms, 12 k-points, spin-polarised): 23 to 37 s each on 4 vCPUs (AMD EPYC).", "PBEsol+U search for the lowest filling of the orbitals (32 atoms, 9 k-points, spin-polarised, light settings): 3.2 min on 4 vCPUs (AMD EPYC).", "PBEsol+U relaxation, 3 runs (32 atoms, spin-polarised): from 18 s (45 k-points, 2 steps) to 92 s (12 k-points, 16 steps) on 16 vCPUs (AMD EPYC), summing to 2.9 min.", "PBEsol+U single point with band energies, 2 runs (32 atoms, 45 k-points, spin-polarised): 56 s (bands at 35 k-points) and 75 s (bands at 58 k-points) on 16 vCPUs (AMD EPYC).", "PBEsol+U DFPT permittivity and Born charges with their ground state (32 atoms, 18 k-points, 144-point k-mesh for the field's response in a reduced basis, spin-polarised): 17 min on 32 vCPUs (AMD EPYC).", "phono3py and FourPhonon, phonon Boltzmann transport with three-phonon scattering and randomly sampled four-phonon processes, after a fit of force constants to given forces (16 atoms, 495 three-phonon q-points): 2.9 min on 16 vCPUs (AMD EPYC).", "Together these used 161 vCPU-hours."]}}